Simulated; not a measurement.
{"formula": "BaRuCl6", "space_group": "C2/c", "property": "orbital make-up of the electronic states", "method": {"name": "r²SCAN+rVV10, with Löwdin's projections of the states", "program": "our DFT code", "known_error": "In our tests on 61 crystals, our DFT code and VASP agreed within 0.05 eV on a centre and 1 point on a share nine times in ten, but another choice of orbitals often changes a share by 10 to 60% of itself, and typically moves a centre by 0.1 eV, or by 0.3 for an early metal's d and 0.7 for a metal's p."}, "notes": ["Our DFT code projects the states on free atoms' orbitals, made orthogonal by Löwdin's method, and our own script averages over energy, so counts and shares are approximate.", "A shell's centre is the mean energy of the middle 80% of its filled states, over all its element's atoms, and its marks are the means around their 10% and 90% points. Its count includes its share of the bonds, so a formally empty shell has one too.", "Energies are from the valence-band top, and states are counted down to −12 eV, or −17 for Ba 5p and Cl 3p. A shell may have gaps between its marks, so its centre is a mean and needn't be a level. Weight in a distant band can pull a mark far out, and the centre too.", "The shares of the highest filled and the lowest empty state are means over any states that are degenerate with them. Those within 0.3 eV can differ, since a flatter band nearby can outweigh that state.", "The rest of the states lies in shells that aren't named, such as most elements' outer s, or in no orbital, as between the atoms. Most metals' empty p shells aren't projected on, so their neighbours' counts and shares take in part of that weight.", "The empty d shell of Ba is projected on for the shares, and not for the counts.", "The d shell of Ba is wide enough to take in part of the neighbours' states, so its weight in the filled states can be too high.", "These states are calculated without spin–orbit coupling, which would split Ba 5p.", "The remaining notes are on the crystal's structure and ground state.", "Without a U, the gap in r²SCAN+rVV10 of a compound with moments on an open d shell can be several times too narrow.", "r²SCAN+rVV10 can choose the wrong magnetic order, or give one to a crystal that really has none."], "caution": "The crystal's structure or ground state is in some doubt; see the notes after the results.", "structure": {"cell": {"a": 9.469, "b": 8.425, "c": 10.656, "beta": 93.96}, "sites": [["Ba", "4e", 0, 0.5174, 0.25], ["Ru", "4c", 0.25, 0.25, 0], ["Cl", "8f", 0.0246, 0.1795, 0.9282], ["Cl", "8f", 0.186, 0.4802, 0.5075], ["Cl", "8f", 0.1932, 0.2096, 0.2102]], "relaxed_in": "r²SCAN+rVV10", "starting_structure": "a calculated one from the Alexandria database"}, "values": {"filled_shells": {"Ba 5p": {"electrons_per_atom": 6.0, "centre_eV": -11.69, "lower_mark_eV": -11.8, "upper_mark_eV": -11.6}, "Ru 4d": {"electrons_per_atom": 6.3, "centre_eV": -3.34, "lower_mark_eV": -5.0, "upper_mark_eV": -0.4}, "Cl 3p": {"electrons_per_atom": 5.4, "centre_eV": -2.7, "lower_mark_eV": -4.7, "upper_mark_eV": -1.3}}, "shares_within_0.3_eV_of_the_valence_band_top_percent": {"Ru 4d": 65, "Cl 3p": 32, "Ba 5d": 1, "the rest": 2}, "shares_within_0.3_eV_of_the_conduction_band_bottom_percent": {"Ru 4d": 68, "Cl 3p": 30, "Ba 5d": 1, "the rest": 1}, "shares_of_the_highest_filled_state_percent": {"Ru 4d": 64, "Cl 3p": 34, "Ba 5d": 2, "the rest": 1}, "shares_of_the_lowest_empty_state_percent": {"Ru 4d": 69, "Cl 3p": 27, "Ba 5d": 2, "the rest": 2}}, "ground_state": {"method": "r²SCAN+rVV10", "program": "our DFT code", "energy_above_hull_meV_per_atom": 0, "magnetic_order": "antiferromagnetic"}, "notes_on_the_results": {"notes": ["The highest energy at which Ba 5p holds most of the states is −11.49 eV, and the next band begins 6.15 eV above that.", "The remaining notes are on the crystal's structure and ground state.", "The ground state leaves out spin–orbit coupling, which is strong on Ru, and can change or remove the moments, and with them the order and any gap."]}, "run_times": {"this_property": ["Our DFT code, r²SCAN+rVV10 single point with density of states, 2 runs (32 atoms, 36 k-points, 252-point k-mesh for the density of states, spin-polarised): 1.8 to 2.1 min each on 16 vCPUs (AMD EPYC).", "Of these, the runs added for the analysis of the shells (methods run: r²SCAN+rVV10) used 34 vCPU-minutes.", "Of these, the runs added for the analysis of the band edges (methods run: r²SCAN+rVV10) used 29 vCPU-minutes.", "A calculation may also rest on runs that weren't added for it."]}}